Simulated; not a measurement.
{"formula": "YZr3N4", "space_group": "Cmmm", "property": "electric field gradients and quadrupole couplings", "method": {"name": "r²SCAN", "program": "dft", "known_error": "In our tests on 74 crystals, 83 quadrupole couplings of various elements lay typically 10% from the measured ones, and within 25% four times in five, though small ones can be far off."}, "notes": ["The gradients are for atoms at rest. Vzz is the tensor's principal value of largest size. A coupling is the size of eQVzz/h, for the isotope's tabulated quadrupole moment Q (Stone, IAEA, INDC(NDS)-0833, 2021). A site's number counts its element's sites in the structure's order."], "caution": "Some of these results are doubtful; see the notes after them.", "structure": {"cell": {"a": 6.589, "b": 9.304, "c": 3.284}, "sites": [["Y", "2a", 0, 0, 0], ["Zr", "2b", 0.5, 0, 0], ["Zr", "4f", 0.25, 0.25, 0.5], ["N", "4h", 0.2618, 0, 0.5], ["N", "4i", 0, 0.2554, 0]], "relaxed_in": "r²SCAN", "starting_structure": "a calculated one from the Alexandria database"}, "values": {"sites": {"Y": {"Vzz_1e21_V_per_m2": 1.36, "asymmetry": 0.5}, "Zr1": {"Vzz_1e21_V_per_m2": -0.71, "asymmetry": 0.11, "isotope": "91Zr", "quadrupole_coupling_size_MHz": 3.04, "highest_NQR_line_MHz": 0.909}, "Zr2": {"Vzz_1e21_V_per_m2": -0.62, "asymmetry": 0.74, "isotope": "91Zr", "quadrupole_coupling_size_MHz": 2.64, "highest_NQR_line_MHz": 0.728}, "N1": {"Vzz_1e21_V_per_m2": 0.77, "asymmetry": 0.18, "Vzz_axis": "along b (towards a neighbouring Zr)", "isotope": "14N", "quadrupole_coupling_size_MHz": 0.379, "highest_NQR_line_MHz": 0.302}, "N2": {"Vzz_1e21_V_per_m2": -0.75, "asymmetry": 0.01, "Vzz_axis": "along b (along its bonds to Y and Zr)", "isotope": "14N", "quadrupole_coupling_size_MHz": 0.37, "highest_NQR_line_MHz": 0.279}}}, "ground_state": {"method": "r²SCAN", "program": "dft", "energy_above_hull_meV_per_atom": 22, "magnetic_order": "none"}, "notes_on_the_results": {"notes": ["By Löwdin's projections, N1's p orbital along the axis of Vzz holds 1.41 electrons, and the two across it 1.43 each on average; N2's p orbital along the axis of Vzz holds 1.43 electrons, and the two across it 1.42 each on average. These counts move charge from anions to cations, so they compare only between sites with like neighbours, and to about 0.03 electron. In our tests an imbalance of under 0.2 electron followed the gradient poorly.", "At Y, Zr1 and Zr2, a coarser mesh of k-points may change the gradient by up to a quarter, or by 0.04 × 10²¹ V/m² where it is small."]}, "run_times": {"this_property": ["r²SCAN single point with electric field gradients, 2 runs (8 atoms): 9 s (1,920 k-points) and 13 s (3,888 k-points) on 16 vCPUs (AMD EPYC).", "r²SCAN single point (8 atoms, 864 k-points): 8 s on 4 vCPUs (AMD EPYC).", "Together these used 6.4 vCPU-minutes."]}}